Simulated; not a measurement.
{"material": "amorphous Ge₁₇Se₄₈Te₃₅", "nominal_atomic_percent": {"Ge": 17.0, "Se": 48.0, "Te": 35.0}, "how_its_cells_were_made": "A learned potential (a NEP) cooled 6 melts of about 100 atoms (starting temperature 1200 K) at 0.7 K/ps, under 0.3 GPa, and another, PET-MAD, annealed them. VASP, in r²SCAN+rVV10 without spin, then relaxed each glass's atoms and volume at 0 K. The melts were cooled under a load, which was chosen to bring six trial glasses near their measured densities. So fast a quench leaves more disorder than a real glass has, and the composition may really crystallise or unmix.", "cells": 6, "density": {"method": "The volume that VASP's r²SCAN+rVV10 gave after the learned potential's quench.", "known_error": "It was about 4% under the measured density in 32 chalcogenide glasses and films.", "g_per_cm3": 4.8}, "thermal_conductivity": {"method": "Calculated by the harmonic theory of Allen and Feldman, in r²SCAN+rVV10 without spin, by our plane-wave PAW DFT code. That relaxed each cell's atoms again at its volume, to 0.003 eV/Å, and found its force constants by perturbation theory, at 300 eV and Γ. They were interpolated to 4×4×4 wavevectors. The long-ranged forces of the Born charges are left out in every cell, and the levels there are smeared by 0.05 eV. A mode's diffusivity sums its couplings to the others by the heat flux, and we gave that sum's delta function a Gaussian's standard deviation of 0.32 to 0.33 meV, which is four spacings of the lower half of the modes. The modes have Bose–Einstein statistics, and the structure is frozen at every temperature. Anharmonicity, the long free paths of sound waves, any electrons' heat and a film's interfaces are left out.", "known_error": "It usually reads low, and it failed its check on changes. For about 35 chalcogenide glasses and films at room temperature, it gave a median of about 0.75 of the measured value, and 0.6 to 1.15 for eight in ten. Most bulk selenides read about 0.7, as did Ge₂Sb₂Te₅, the best-measured film, while one laboratory's films and two Te-rich glasses mostly read high. It followed the changes among bulk Ge–Ga–Se glasses, but among like tellurides it did worse than assuming none. Other temperatures are unchecked, and many such glasses soften or crystallise below 600 K.", "numerical_tests": "In tests on about ten chalcogenide cells, another k-point moved the value at 300 K by up to 4%, and the recommended 500 eV by about 1% at most. Leaving out the Born charges' forces lowered it by 2 to 6%. VASP's force constants, with our own sum, gave 7% more in one cell. Twice the atoms moved GeSe₂'s by −1 ± 3%.", "cautions": ["Some of these results are doubtful; see the notes after them."], "at_300_k_w_per_m_k": 0.128, "its_standard_error_over_the_cells": 0.001, "by_cell_at_300_k_w_per_m_k": {"1": 0.127, "2": 0.128, "3": 0.127, "4": 0.127, "5": 0.133, "6": 0.124}, "thermal_diffusivity_at_300_k_mm2_per_s": 0.106, "by_temperature_w_per_m_k": {"100 K": 0.12, "150 K": 0.124, "200 K": 0.126, "250 K": 0.127, "300 K": 0.128, "400 K": 0.128, "500 K": 0.129, "600 K": 0.129}, "notes_on_the_results": {"cautions": ["In cell 4, some interpolated modes away from Γ are imaginary, and are left out.", "Cell 2: Its response to a field was very uneven, or off by over 10% by the program's estimate, so it was run again without the field."]}}, "minimum_thermal_conductivity": {"method": "Cahill and Pohl's formula, for comparison, with the speeds of sound from Voigt's averages of VASP's r²SCAN+rVV10 elastic constants. For those a learned potential proposed how the ions follow a strain.", "known_error": "It reads high. For about 35 chalcogenides, the value at 300 K was a median 1.3 times the measured one, and 1.1 to 2.1 for eight in ten. Such cells' Young's moduli average about 14% under the measured ones, so the speeds are probably a little low.", "longitudinal_and_transverse_speeds_km_per_s": [2.14, 1.15], "at_300_k_w_per_m_k": 0.24, "at_high_temperature_w_per_m_k": 0.24}, "thermodynamics": {"method": "Our harmonic sums over the same r²SCAN+rVV10 modes of our DFT code, at constant volume.", "known_error": "They weren't checked against measurements. They leave out anharmonicity, expansion, the glass transition and the configurational entropy.", "heat_capacity_j_per_g_k": {"100 K": 0.195, "150 K": 0.225, "200 K": 0.24, "250 K": 0.247, "300 K": 0.252, "400 K": 0.256, "500 K": 0.259, "600 K": 0.26}, "vibrational_entropy_at_300_k_j_per_k_and_mole_of_atoms": 44.7, "zero_point_energy_mev_per_atom": 23.6}, "vibrations": {"method": "Our sums over the same harmonic r²SCAN+rVV10 modes and Allen–Feldman diffusivities of our DFT code, with the cells pooled. A participation ratio is 1 where all atoms share a mode's energy equally.", "known_error": "They weren't checked against measurements. In four cells of various glasses, VASP's wavenumbers agreed within about 5 cm⁻¹ (root mean square). So small a cell describes the lowest band poorly, and overstates a localised mode's participation ratio.", "columns": ["per cent of the modes", "their mean diffusivity in mm²/s", "per cent of the conductivity at 300 K", "their mean participation ratio at Γ"], "by_wavenumber_per_cm": {"0 to 20": [3.7, 0.401, 14.6, 0.36], "20 to 40": [10.7, 0.258, 27.1, 0.43], "40 to 60": [12.6, 0.185, 23.0, 0.44], "60 to 80": [12.7, 0.134, 16.7, 0.42], "80 to 100": [10.9, 0.088, 9.4, 0.38], "100 to 120": [7.6, 0.054, 3.9, 0.28], "120 to 140": [4.2, 0.036, 1.5, 0.2], "140 to 160": [3.4, 0.015, 0.5, 0.1], "160 to 180": [5.0, 0.011, 0.5, 0.08], "180 to 200": [5.1, 0.011, 0.5, 0.08], "200 to 220": [4.9, 0.01, 0.5, 0.07], "220 to 240": [3.7, 0.006, 0.2, 0.06], "240 to 260": [4.3, 0.012, 0.4, 0.1], "260 to 280": [5.0, 0.017, 0.7, 0.11], "280 to 300": [3.8, 0.013, 0.4, 0.1], "300 to 320": [2.2, 0.008, 0.1, 0.08], "320 to 340": [0.1, 0.001, 0.0, 0.04]}}, "run_times": ["r²SCAN+rVV10 relaxation, perturbation theory and Allen–Feldman sums in our DFT code, 6 runs (100 atoms): 1,213 to 3,522 s each on 16 vCPUs (AMD EPYC).", "r²SCAN+rVV10 relaxation, perturbation theory with a field and Allen–Feldman sums in our DFT code (100 atoms): 2,657 s on 16 vCPUs (AMD EPYC)."]}